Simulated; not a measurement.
{"formula": "CaZn3O4", "space_group": "Cm", "property": "band gap", "method": {"name": "HSE06, without phonons or spin–orbit coupling, but for the values that name the coupling", "program": "dft", "known_error": "In our tests on 31 oxides and halides of Zn, Cd, Ga, In, Ge, Sn or Sb, HSE06's gap was nearly always narrower than the measured one, by 0.55 eV on average."}, "caution": "The crystal's structure or ground state is in some doubt; see the notes after the results.", "values": {"band_gap_eV": 3.03, "gap_type": "direct", "valence_top_at": "Γ", "conduction_bottom_at": "Γ", "least_direct_gap_eV": 3.03, "band_gap_with_spin_orbit_eV": 3.01}, "structure": {"cell": {"a": 12.103, "b": 3.374, "c": 5.784, "beta": 117.89}, "sites": [["Ca", "2a", 0, 0, 0], ["Zn", "2a", 0.2402, 0, 0.8913], ["Zn", "2a", 0.5006, 0, 0.4877], ["Zn", "2a", 0.7557, 0, 0.4133], ["O", "2a", 0.0552, 0, 0.6887], ["O", "2a", 0.3087, 0, 0.2922], ["O", "2a", 0.5742, 0, 0.2545], ["O", "2a", 0.7935, 0, 0.7895]], "relaxed_in": "r²SCAN", "starting_structure": "a calculated one from the Alexandria database"}, "ground_state": {"method": "r²SCAN", "program": "dft", "energy_above_hull_meV_per_atom": 100, "band_gap_eV": 1.82, "magnetic_order": "none"}, "notes_on_the_results": {"notes": ["The gap with spin–orbit coupling is HSE06's, less the 0.02 eV that the coupling takes from the gap in r²SCAN on this structure.", "The remaining notes are on the crystal's structure and ground state.", "Learned potentials relaxed some other structures of this formula and put them higher, and DFT didn't calculate them, so one may still be lower."]}, "run_times": {"this_property": ["HSE06 single point with band energies (8 atoms, 108 k-points, bands at 1 k-point): 12 s on 16 vCPUs (AMD EPYC).", "r²SCAN+SOC single point with band energies (8 atoms, 96 k-points, with a search for the band edges over many further k-points): 12 s on 16 vCPUs (AMD EPYC).", "Together these used 6.4 vCPU-minutes.", "Of these, the runs added for a study of the band edges with spin–orbit coupling (methods run: r²SCAN+SOC) used 3.2 vCPU-minutes.", "A calculation may also rest on runs that weren't added for it."]}}